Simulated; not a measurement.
{"property": "binding energies and charge levels of a defect pair", "host": "wurtzite AlN", "formula": "AlN", "space_group": "P6_3mc", "defect": "C on a site of N next to C on a site of N", "symbol": "C_N–C_N", "method": "The defects' values and the gaps are calculated by DFT, and not measured. The main ones are the hybrid HSE06's, with PBE0's and r²SCAN's beside them where those were obtained. The program is the DFT code (and for some runs version 0.2.0), a plane-wave PAW code, at 420 eV, with one mean-value k-point in each supercell. In every functional the cell is held at r²SCAN's lattice, and the host's sites and the distances between them are r²SCAN's. At each charge r²SCAN relaxed many starts in the small cell (sites, bonds made or broken, spins and random moves), and the best of those in the main cell. HSE06 then relaxed the best few at the charges that might be stable, with further starts where a carrier might settle on one atom. PBE0, whose gap is wider, relaxed HSE06's lowest states again. Charged cells have Kumagai and Oba's correction (Phys. Rev. B 89, 195205), by our own code, with the static permittivity. Band edges are the perfect crystal's in the same functional, a hybrid's from a coarse mesh plus r²SCAN's change to a fine one, and they aren't shifted to the measured gap. As a check of the size, r²SCAN's lowest structures were relaxed again in the large cell. There is no spin–orbit coupling, dispersion term or vibrational energy. Each run's spin is collinear and fixed. Open shells with no net spin were tried only on dangling bonds in a covalent crystal, or where some moments had turned over by themselves. Holes on separate anions were mostly tried only with parallel spins, so their net spin is undecided.", "known_error": "Against 60 measured levels of pairs, most of them in Si and none a deep one in an oxide, this method's HSE06 missed by 0.09 eV on average and by at most 0.42, so close levels or spins may be in the wrong order, and 14 of the 60 came out metastable or at or beyond a band's edge. Against 18 measured binding energies HSE06 missed by 0.21 eV on average and by at most 0.74, nearly always binding too strongly. Other functionals' values weren't checked against measurements. Levels in wide-gap oxides and nitrides are probably less sure, since they move with the share of exact exchange. The large cell moved about 95% of r²SCAN's levels and bindings by 0.09 eV or less, though it tends to move a layered host's further. Searching 61 defects again, with three times the random moves, found a lower state in HSE06 for 5 of them, by 0.2 to 0.5 eV, and at 7 of 183 stable charges.", "definitions": "The two parts are nearest neighbours of their kinds of site, and an interstitial lies beside its partner or on an atom beside it. A binding energy is the separate parts' energy less the pair's, so it's positive where they attract. At a fixed charge the parts share it in the cheapest way that their counted states allow, which may leave a hole (h⁺) or an electron (e⁻) to the crystal. At a given Fermi level each has its own stable charge, and electrons come and go at that level. A neutral defect is the lowest of its neutral state and its charged ones with their carriers given to the crystal, at the band's edge or self-trapped. Each charge has the lowest sites, shape and spin that were found for it, so a level may join states on unlike sites. Levels are thermodynamic. Stable charges, structures and unlabelled values are HSE06's. A level at or just beyond an edge is of a localised state, and may lie inside the real gap, above all where HSE06's is too narrow. Another functional's values are for the same charges, from its own valence band, and may lie outside its own gap. They're left out where no such state was obtained in it, or its lowest isn't counted. A state isn't counted if a carrier has over 30% of its weight spread on the far half of the atoms, so shallow, hydrogen-like levels are missing, and such a donor or acceptor shows as charged across the gap. Nor is one in which the host breaks down at an extreme charge, by joining its anions with more holes than the parts bring or by further atoms leaving their sites, though most that have a milder charge's shape do count, as do most pairs with v_O at +2. Such states weren't searched in full. A state's energy is its cell's less the perfect cell's, with its electrons exchanged at the valence band's top and no reservoir for its atoms. Its nearest atoms are in Å from its middle. An atom's moment is the spin in its share of the cell, which can be a neighbour's dangling bond's. A small v is a vacancy.", "notes_with_values_in_HSE06_unless_they_name_another_method": ["Some of these results are doubtful; see the notes after them."], "band_gap_eV": {"HSE06": 5.6, "PBE0": 6.32, "r2SCAN": 4.88}, "binding_energies": {"at_fixed_charge": [{"reaction": "C_N(+1) + C_N(+3) → C_N–C_N(+4)", "binding_eV": {"HSE06": 3.64, "PBE0": 3.65, "r2SCAN": 3.52, "r2SCAN_in_the_large_cell": 3.61}}, {"reaction": "C_N(+1) + C_N(+1) + h⁺ → C_N–C_N(+3)", "binding_eV": {"HSE06": 3.12}}, {"reaction": "C_N(+1) + C_N(+1) → C_N–C_N(+2)", "binding_eV": {"HSE06": 2.09, "PBE0": 2.11, "r2SCAN": 1.62, "r2SCAN_in_the_large_cell": 1.64}}, {"reaction": "C_N(0) + C_N(0) → C_N–C_N(0)", "binding_eV": {"HSE06": 0.6, "PBE0": 0.59, "r2SCAN": 0.51, "r2SCAN_in_the_large_cell": 0.52}}, {"reaction": "C_N(-1) + C_N(0) → C_N–C_N(-1)", "binding_eV": {"HSE06": 0.5, "PBE0": 0.49, "r2SCAN": 0.51, "r2SCAN_in_the_large_cell": 0.52}}, {"reaction": "C_N(-1) + C_N(-1) → C_N–C_N(-2)", "binding_eV": {"HSE06": -0.57, "PBE0": -0.57, "r2SCAN": -0.57, "r2SCAN_in_the_large_cell": -0.55}}], "by_fermi_level_in_HSE06": [{"fermi_level": "the valence band's top", "reaction": "C_N(+5) + C_N(+5) + 6 e⁻ → C_N–C_N(+4)", "binding_eV": {"HSE06": 2.19}}, {"fermi_level": "mid-gap", "reaction": "C_N(-1) + C_N(-1) → C_N–C_N(-2)", "binding_eV": {"HSE06": -0.57}}, {"fermi_level": "the conduction band's bottom", "reaction": "C_N(-1) + C_N(-1) → C_N–C_N(-2)", "binding_eV": {"HSE06": -0.57}}], "between_neutral_defects_in_HSE06": {"binding_eV": {"HSE06": 0.6}, "with_their_carriers_in_the_crystal": []}, "further_apart_in_r2SCAN": {"charge": -2, "about": "Some pairings beyond nearest neighbours, on the nearest pair's kinds of site, each relaxed once at its spin, with no search. A negative energy means that it's bound more strongly.", "pairings": [{"sites_apart_Å": 4.37, "energy_above_the_nearest_pair_eV": {"r2SCAN": -0.24}}, {"sites_apart_Å": 4.37, "energy_above_the_nearest_pair_eV": {"r2SCAN": -0.21}}]}}, "stable_charges_in_HSE06": [4, 3, 2, 0, -1, -2], "charge_transition_levels": [{"transition": "(+4/+3)", "above_valence_band_eV": {"HSE06": 0.87, "PBE0": 1.25, "r2SCAN": 0.27, "r2SCAN_in_the_large_cell": 0.26}, "below_conduction_band_in_HSE06_eV": 4.73}, {"transition": "(+3/+2)", "above_valence_band_eV": {"HSE06": 1.04, "PBE0": 1.41, "r2SCAN": 0.47, "r2SCAN_in_the_large_cell": 0.49}, "below_conduction_band_in_HSE06_eV": 4.56}, {"transition": "(+2/0)", "above_valence_band_eV": {"HSE06": 1.45, "PBE0": 1.84, "r2SCAN": 0.8, "r2SCAN_in_the_large_cell": 0.79}, "below_conduction_band_in_HSE06_eV": 4.15}, {"transition": "(0/-1)", "above_valence_band_eV": {"HSE06": 1.79, "PBE0": 2.16, "r2SCAN": 1.22, "r2SCAN_in_the_large_cell": 1.23}, "below_conduction_band_in_HSE06_eV": 3.81}, {"transition": "(-1/-2)", "above_valence_band_eV": {"HSE06": 2.75, "PBE0": 3.12, "r2SCAN": 2.3, "r2SCAN_in_the_large_cell": 2.29}, "below_conduction_band_in_HSE06_eV": 2.85}], "levels_of_metastable_charges_between": [{"transition": "(+2/+1)", "above_valence_band_eV": {"HSE06": 1.52, "r2SCAN": 0.93}, "below_conduction_band_in_HSE06_eV": 4.08}, {"transition": "(+1/0)", "above_valence_band_eV": {"HSE06": 1.39, "r2SCAN": 0.66}, "below_conduction_band_in_HSE06_eV": 4.21}], "parts_alone": {"C_N": {"stable_charges_in_HSE06": [5, 4, 1, 0, -1], "charge_transition_levels": [{"transition": "(+5/+4)", "above_valence_band_eV": {"HSE06": 0.11, "PBE0": 0.48, "r2SCAN": -0.63, "r2SCAN_in_the_large_cell": -0.66}, "below_conduction_band_in_HSE06_eV": 5.49}, {"transition": "(+4/+1)", "above_valence_band_eV": {"HSE06": 0.26, "PBE0": 0.64, "r2SCAN": -0.43, "r2SCAN_in_the_large_cell": -0.46}, "below_conduction_band_in_HSE06_eV": 5.33}, {"transition": "(+1/0)", "above_valence_band_eV": {"HSE06": 0.71, "PBE0": 1.08, "r2SCAN": 0.24, "r2SCAN_in_the_large_cell": 0.24}, "below_conduction_band_in_HSE06_eV": 4.89}, {"transition": "(0/-1)", "above_valence_band_eV": {"HSE06": 1.69, "PBE0": 2.06, "r2SCAN": 1.22, "r2SCAN_in_the_large_cell": 1.22}, "below_conduction_band_in_HSE06_eV": 3.91}], "levels_of_metastable_charges_between": [{"transition": "(+4/+3)", "above_valence_band_eV": {"HSE06": 0.43, "PBE0": 0.81, "r2SCAN": -0.13, "r2SCAN_in_the_large_cell": -0.15}, "below_conduction_band_in_HSE06_eV": 5.16}, {"transition": "(+3/+2)", "above_valence_band_eV": {"HSE06": 0.47, "PBE0": 0.85, "r2SCAN": -0.67, "r2SCAN_in_the_large_cell": -0.75}, "below_conduction_band_in_HSE06_eV": 5.12}]}}, "states": [{"method": "HSE06", "charge": 6, "stable_for_fermi_levels_eV": null, "net_spin_μB": 0, "structure": "One C lies between the sites, with 1 C at 1.26 Å, 1 N at 1.28 Å and 2 Al at 2.20 to 2.24 Å. One C lies on a 4-fold site of N, with 1 C at 1.26 Å, 3 Al at 1.98 to 2.23 Å and 1 N at 2.54 Å. A 4-fold site of N is empty, 2.41 Å from the C and 2.89 Å from the C. Those two atoms are 1.26 Å apart. Of the host's other atoms, these have drawn together: Al–Al from 3.07 to 2.52 Å, Al–Al from 3.07 to 2.51 Å, Al–N from 3.08 to 1.97 Å, Al–Al from 3.07 to 2.58 Å and Al–Al from 3.07 to 2.58 Å, and 2 more pairs. Of the host's other atoms, these have drawn apart: Al–N from 1.90 to 3.04 Å.", "energy_eV": {"HSE06": 271.296}, "of_which_Kumagai_Oba_correction_eV": 6.441}, {"method": "HSE06", "charge": 5, "stable_for_fermi_levels_eV": null, "net_spin_μB": 1, "structure": "One C lies between the sites, with 1 C at 1.26 Å, 1 N at 1.30 Å and 2 Al at 2.18 to 2.19 Å. One C lies on a 4-fold site of N, with 1 C at 1.26 Å, 3 Al at 2.07 to 2.15 Å and 1 N at 2.54 Å. A 4-fold site of N is empty, 2.45 Å from the C and 2.93 Å from the C. Those two atoms are 1.26 Å apart. Of the host's other atoms, these have drawn together: Al–Al from 3.07 to 2.53 Å, Al–Al from 3.07 to 2.51 Å, Al–N from 3.08 to 1.97 Å, Al–N from 3.08 to 2.08 Å and Al–N from 3.08 to 2.06 Å. Of the host's other atoms, these have drawn apart: Al–N from 1.90 to 3.02 Å. Its largest moments, in μB, are 0.28 on Al, 0.20 on Al and 0.13 on Al.", "energy_eV": {"HSE06": 271.238}, "of_which_Kumagai_Oba_correction_eV": 4.556}, {"method": "HSE06", "charge": 4, "stable_for_fermi_levels_eV": [0.0, 0.87], "net_spin_μB": 0, "structure": "One C lies between the sites, with 1 C at 1.25 Å and 2 Al at 1.99 to 2.19 Å. One C lies on a 4-fold site of N, with 1 C at 1.25 Å and 4 Al at 2.12 to 2.65 Å. A 4-fold site of N is empty, 1.69 Å from the C and 2.94 Å from the C. Those two atoms are 1.25 Å apart. Of the host's other atoms, these have drawn together: Al–Al from 3.07 to 2.55 Å, Al–N from 3.08 to 2.13 Å, Al–Al from 3.07 to 2.55 Å and N–Al from 3.08 to 2.01 Å.", "energy_eV": {"HSE06": 270.586}, "of_which_Kumagai_Oba_correction_eV": 3.024, "nearest_atoms": ["C 0.00 -0.06 0.14", "C 0.00 -0.85 1.11", "Al 0.00 -1.14 -1.53", "Al 1.69 -1.86 1.89", "Al -1.69 -1.86 1.89", "Al 0.00 1.23 1.91", "Al 1.85 1.97 -0.53", "Al -1.86 1.97 -0.52", "Al 0.00 0.93 -3.88"], "next_state_found": {"method": "HSE06", "higher_by_eV": {"HSE06": 0.16}, "net_spin_μB": 0, "structure": "One C lies between the sites, with 1 C at 1.26 Å, 4 Al at 2.11 to 2.39 Å and 2 N at 2.58 Å. One C lies on a 4-fold site of N, with 1 C at 1.26 Å and 4 Al at 2.08 to 2.20 Å. A 4-fold site of N is empty, 1.87 Å from the C and 3.07 Å from the C. Those two atoms are 1.26 Å apart. Of the host's other atoms, these have drawn together: Al–Al from 3.07 to 2.54 Å, Al–Al from 3.07 to 2.54 Å and N–Al from 3.08 to 2.03 Å."}}, {"method": "HSE06", "charge": 3, "stable_for_fermi_levels_eV": [0.87, 1.04], "net_spin_μB": 1, "structure": "One C lies 0.63 Å from a 4-fold site of N, with 1 C at 1.33 Å and 4 Al at 2.05 to 2.39 Å. One C lies between the sites, with 1 C at 1.33 Å and 4 Al at 1.94 to 2.30 Å. A 4-fold site of N is empty, 2.43 Å from the C and 1.12 Å from the C. Those two atoms are 1.33 Å apart. Of the host's other atoms, these have drawn together: Al–N from 3.08 to 2.19 Å and Al–N from 3.08 to 2.20 Å. Its largest moments, in μB, are 0.33 on C, 0.28 on C and 0.10 on Al.", "energy_eV": {"HSE06": 271.458}, "of_which_Kumagai_Oba_correction_eV": 1.684, "nearest_atoms": ["C 0.01 0.77 0.99", "C 0.00 -0.13 0.00", "Al 0.00 1.43 -1.14", "Al 0.00 -0.92 2.16", "Al -1.67 -1.59 -0.26", "Al 1.67 -1.59 -0.26", "Al 1.64 2.09 2.07", "Al -1.66 2.10 2.08", "Al 0.00 -0.64 -3.57"], "next_state_found": {"method": "HSE06", "higher_by_eV": {"HSE06": 0.11}, "net_spin_μB": 1, "structure": "One C lies between the sites, with 1 C at 1.34 Å and 4 Al at 2.00 to 2.57 Å. One C lies on a 4-fold site of N, with 1 C at 1.34 Å and 4 Al at 2.00 to 2.19 Å. A 4-fold site of N is empty, 1.50 Å from the C and 2.83 Å from the C. Those two atoms are 1.34 Å apart. Of the host's other atoms, these have drawn together: Al–N from 3.08 to 2.18 Å. Its largest moments, in μB, are 0.41 on C and 0.22 on C."}}, {"method": "HSE06", "charge": 2, "stable_for_fermi_levels_eV": [1.04, 1.45], "net_spin_μB": 0, "structure": "One C lies 0.32 Å from a 4-fold site of N, with 1 C at 1.24 Å and 4 Al at 1.97 to 2.42 Å. One C lies 0.92 Å from a 4-fold site of N, with 1 C at 1.24 Å, 4 Al at 2.02 to 2.15 Å and 2 N at 2.58 Å. A 4-fold site of N is empty, 3.33 Å from the C and 2.28 Å from the C. Those two atoms are 1.24 Å apart.", "energy_eV": {"HSE06": 272.494}, "of_which_Kumagai_Oba_correction_eV": 0.831, "nearest_atoms": ["C 0.56 0.32 -1.35", "C 0.44 0.26 -0.11", "Al -1.31 -0.76 -0.23", "Al 0.57 0.33 -3.31", "Al -2.63 0.34 2.09", "Al -1.02 -2.45 2.08", "Al 0.70 0.41 1.99", "Al 2.35 -0.71 -0.32", "Al 0.56 2.40 -0.32", "N 0.58 2.23 1.54", "N 2.22 -0.61 1.54"], "next_state_found": {"method": "HSE06", "higher_by_eV": {"HSE06": 0.03}, "net_spin_μB": 2, "structure": "One C lies between the sites, with 1 C at 1.45 Å and 4 Al at 1.91 to 2.20 Å. One C lies 0.51 Å from a 4-fold site of N, with 1 C at 1.45 Å and 4 Al at 2.02 to 2.19 Å. A 4-fold site of N is empty, 1.15 Å from the C and 2.56 Å from the C. Those two atoms are 1.45 Å apart. Of the host's other atoms, these have drawn together: Al–N from 3.08 to 2.25 Å. Its largest moments, in μB, are 0.65 on C, 0.58 on C and 0.12 on Al."}}, {"method": "HSE06", "charge": 1, "stable_for_fermi_levels_eV": null, "net_spin_μB": 1, "structure": "One C lies 0.96 Å from a 4-fold site of N, with 1 C at 1.61 Å and 4 Al at 1.86 to 2.30 Å. One C lies 0.53 Å from a 4-fold site of N, with 1 C at 1.61 Å and 4 Al at 1.94 to 2.16 Å. Those two atoms are 1.61 Å apart. Its largest moments, in μB, are 0.32 on C and 0.31 on C.", "energy_eV": {"HSE06": 274.012}, "of_which_Kumagai_Oba_correction_eV": 0.2}, {"method": "HSE06", "charge": 0, "stable_for_fermi_levels_eV": [1.45, 1.79], "net_spin_μB": 0, "structure": "One C lies 0.34 Å from a 4-fold site of N, with 4 Al at 1.93 to 2.18 Å and 1 C at 2.47 Å. One C lies on a 4-fold site of N, with 4 Al at 1.93 to 2.02 Å and 1 C at 2.47 Å. Those two atoms are 2.47 Å apart.", "energy_eV": {"HSE06": 275.401}, "of_which_Kumagai_Oba_correction_eV": 0, "nearest_atoms": ["C 0.65 0.38 -0.98", "C -0.65 -0.38 0.98", "Al 0.87 0.50 1.77", "Al -1.03 -0.59 -0.93", "Al 2.34 -0.52 -0.62", "Al 0.73 2.29 -0.62", "Al -2.33 0.50 1.69", "Al -0.73 -2.27 1.69", "Al 0.68 0.40 -3.17"], "next_state_found": {"method": "HSE06", "higher_by_eV": {"HSE06": 0.25}, "net_spin_μB": 0, "structure": "One C lies on a 4-fold site of N, with 4 Al at 1.94 to 2.12 Å. One C lies on a 4-fold site of N, with 4 Al at 1.95 to 2.12 Å. Those two atoms are 2.59 Å apart."}}, {"method": "HSE06", "charge": -1, "stable_for_fermi_levels_eV": [1.79, 2.75], "net_spin_μB": 1, "structure": "One C lies on a 4-fold site of N, with 4 Al at 1.91 to 1.97 Å. One C lies on a 4-fold site of N, with 4 Al at 1.91 to 1.96 Å. Those two atoms are 2.99 Å apart. Its largest moments, in μB, are 0.38 on C and 0.36 on C.", "energy_eV": {"HSE06": 277.191}, "of_which_Kumagai_Oba_correction_eV": 0.207, "nearest_atoms": ["C 0.00 0.88 1.21", "C 0.00 -0.88 -1.21", "Al 1.58 -1.80 -0.65", "Al -1.58 -1.80 -0.65", "Al 0.00 -0.95 1.77", "Al -1.59 1.80 1.77", "Al 1.59 1.80 1.77", "Al 0.00 1.00 -0.75", "Al 0.00 -0.85 -3.17"], "next_state_found": {"method": "HSE06", "higher_by_eV": {"HSE06": 0.1}, "net_spin_μB": 1, "structure": "One C lies on a 4-fold site of N, with 4 Al at 1.92 to 1.94 Å. One C lies on a 4-fold site of N, with 4 Al at 1.91 to 1.94 Å. Those two atoms are 3.02 Å apart. Its largest moments, in μB, are 0.37 on C and 0.36 on C."}}, {"method": "HSE06", "charge": -2, "stable_for_fermi_levels_eV": [2.75, 5.6], "net_spin_μB": 0, "structure": "One C lies on a 4-fold site of N, with 4 Al at 1.87 to 1.91 Å. One C lies on a 4-fold site of N, with 4 Al at 1.87 to 1.91 Å. Those two atoms are 3.18 Å apart.", "energy_eV": {"HSE06": 279.942}, "of_which_Kumagai_Oba_correction_eV": 0.814, "nearest_atoms": ["C 0.80 1.38 0.00", "C -0.80 -1.38 0.00", "Al 2.34 2.26 0.56", "Al -0.79 -3.16 0.56", "Al -0.79 2.24 0.56", "Al -2.33 -0.43 0.56", "Al -0.78 -1.34 -1.91", "Al 0.77 1.34 -1.90", "Al 0.77 -0.44 0.56"]}], "search": {"charges_tried": [-4, -3, -2, -1, 0, 1, 2, 3, 4, 5, 6], "r2SCAN_relaxations_in_the_small_cell": 646, "r2SCAN_relaxations_in_the_main_cell": 74, "HSE06_relaxations": 46}, "host_crystal": {"lattice": "relaxed in r²SCAN", "primitive_cell_Å": ["3.1066 0.0000 0.0000", "-1.5533 2.6904 0.0000", "0.0000 0.0000 4.9785"], "atoms_Å": ["Al 0.0000 1.7936 0.0010", "Al 1.5533 0.8968 2.4902", "N 0.0000 1.7936 1.9008", "N 1.5533 0.8968 4.3900"], "static_permittivity_in_r2SCAN_xx_yy_zz": [7.7, 7.7, 9.1], "supercells": {"small": {"atoms": 72, "nearest_image_Å": 9.6}, "main": {"atoms": 160, "nearest_image_Å": 12.4, "matrix": [[-4, 0, 0], [1, -2, 2], [2, 5, 0]], "k_point": [0.188, 0.145, 0.25]}, "large": {"atoms": 320, "nearest_image_Å": 15.9}}}, "notes_on_the_results": {"notes_with_values_in_HSE06_unless_they_name_another_method": ["C_N–C_N(+4) has a charge correction of 3.0 eV, so its energy is less sure.", "C_N–C_N(+4) fits a point charge poorly, so its correction may be off by 0.2 eV, by a rough estimate.", "C_N–C_N(+3) fits a point charge poorly, so its correction may be off by 0.2 eV, by a rough estimate.", "C_N–C_N(+2) has another spin within 0.1 eV, so its spin is undecided.", "C_N(+5) has a charge correction of 4.5 eV, so its energy is less sure.", "C_N(+5) fits a point charge poorly, so its correction may be off by 0.3 eV, by a rough estimate.", "C_N(+4) has a charge correction of 2.9 eV, so its energy is less sure.", "C_N(+4) fits a point charge poorly, so its correction may be off by 0.2 eV, by a rough estimate."]}, "run_times": ["search of many r²SCAN relaxations, four at a time, in the small cell, 13 runs (72 atoms): 380 to 1,139 s each on 16 vCPUs (AMD EPYC).", "r²SCAN relaxation, in the main cell, 78 runs: 26 to 193 s each on 8 vCPUs (AMD EPYC, Intel Xeon).", "HSE06 band edges, in the primitive cell (4 atoms): 8 s on 32 vCPUs (AMD EPYC).", "r²SCAN band edges, in the primitive cell, 2 runs (4 atoms): 6 to 10 s each on 32 vCPUs (AMD EPYC).", "HSE06 relaxation, in the main cell, 47 runs: 5 to 18 s each on one H100.", "r²SCAN relaxation, in the large cell: 29 s on 32 vCPUs (AMD EPYC).", "r²SCAN relaxation, in the large cell, 6 runs: 4 to 7 s each on one H100.", "PBE0 relaxation, in the main cell, 7 runs: 4 to 7 s each on one H100.", "PBE0 band edges, in the primitive cell (4 atoms): 9 s on 32 vCPUs (AMD EPYC)."]}